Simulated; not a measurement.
{"formula": "Ba4Sb2O", "space_group": "I4mm", "property": "Mössbauer parameters", "of": {"nucleus": "121Sb"}, "method": {"name": "r²SCAN+rVV10", "program": "dft", "known_error": "In our tests its isomer shifts missed 16 measured ones by 0.5 mm/s on average, and its quadrupole couplings missed 83 measured ones of various elements, three of them Sb's, by 10% in the median."}, "notes": ["The parameters are for atoms at rest. Velocities are for the γ ray of 37.13 keV. The coupling is eQVzz, for the ground level's tabulated quadrupole moment Q of −543 mb (Stone, IAEA, INDC(NDS)-0833, 2021). A site's number counts its element's sites in the structure's order.", "The isomer shift is against InSb, from the density at the nucleus by a straight line that is fitted to the measured shifts of 16 sites. In our tests that line put InSb itself at +0.47 mm/s, and not at zero. How well it ranks similar crystals hasn't been tested.", "Spin–orbit coupling is left out, which can move the gradients at and beside Sb. In our tests it moved some heavy elements' by next to nothing, and Bi's in Bi₂Se₃ by over half.", "The remaining notes are on the crystal's structure and ground state.", "Without spin–orbit coupling, a narrow gap in r²SCAN+rVV10 of a compound of Sb, Te, Hg or Tl can be too wide as well as too narrow.", "With spin–orbit coupling a gap in r²SCAN+rVV10 is usually too narrow, so it needn't be nearer the real one than the gap without."], "values": {"sites": {"Sb1": {"isomer_shift_mm_per_s": 1.31, "quadrupole_coupling_mm_per_s": 1.31, "Vzz_1e21_V_per_m2": -2.98, "asymmetry": 0, "Vzz_axis": "along c (towards a neighbouring Ba)"}, "Sb2": {"isomer_shift_mm_per_s": 1.26, "quadrupole_coupling_mm_per_s": 1.79, "Vzz_1e21_V_per_m2": -4.08, "asymmetry": 0, "Vzz_axis": "along c (towards a neighbouring Ba)"}}, "mean_isomer_shift_mm_per_s": 1.28}, "structure": {"cell": {"a": 5.221, "c": 18.496}, "sites": [["Ba", "2a", 0, 0, 0], ["Ba", "2a", 0, 0, 0.3454], ["Ba", "4b", 0, 0.5, 0.1652], ["Sb", "2a", 0, 0, 0.5298], ["Sb", "2a", 0, 0, 0.8033], ["O", "2a", 0, 0, 0.1463]], "relaxed_in": "r²SCAN+rVV10", "starting_structure": "a guess, made by putting other elements into another crystal's structure, and relaxing or resizing it with learned potentials"}, "ground_state": {"method": "r²SCAN+rVV10", "program": "dft", "energy_above_hull_meV_per_atom": 0, "magnetic_order": "none"}, "notes_on_the_results": {"notes": ["By Löwdin's projections, Sb1's valence shell holds 1.52 s and 4.00 p electrons, of which the p orbital along the axis of Vzz holds 1.33 electrons, and the two across it 1.33 each on average; Sb2's valence shell holds 1.55 s and 4.04 p electrons, of which the p orbital along the axis of Vzz holds 1.36 electrons, and the two across it 1.34 each on average. These counts move charge from anions to cations, so they compare only between sites with like neighbours, and to about 0.03 electron. In our tests an imbalance of under 0.2 electron followed the gradient poorly. In a few test crystals an s electron was worth about −19 mm/s of shift, and a p electron +1."]}, "run_times": {"this_property": ["r²SCAN+rVV10 single point with electric field gradients (7 atoms, 147 k-points): 23 s on 4 vCPUs (AMD EPYC).", "r²SCAN+rVV10 single point (7 atoms, 147 k-points): 28 s on 4 vCPUs (AMD EPYC).", "Together these used 3.4 vCPU-minutes."]}}